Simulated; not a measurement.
{"formula": "C26H26Cu2N8O8", "space_group": "P-1", "property": "one free layer's structure and bands, and the energy to peel it off the crystal", "method": {"name": "r²SCAN+rVV10, with HSE06 for the gap that is marked so", "program": "dft", "known_error": "Layers with moments or a Hubbard U are all but untested against measurement, and in our tests of r²SCAN+rVV10 on others its exfoliation energies lay within the wide scatter of measurements for three crystals and 35% under the one measurement for a fourth, the gaps of 11 monolayers were on average a fifth narrower than tunnelling spectra give on a substrate (which itself narrows them), and the ionisation energies of three dichalcogenides were within 0.15 eV of the usual values on a substrate, so that with the narrow gaps their affinities came out 0.4 to 0.6 eV too large, while wide-gap BN's ionisation energy was 1.5 eV too small. Those tests were all without HSE06."}, "notes": ["Energies are for each Å² that the layer has in the crystal.", "Here k is in the reciprocal vectors of the layer's cell.", "The layer's values leave out spin–orbit coupling.", "The free layer keeps the order of spins that it has within the crystal, and no other was tried.", "The shortest contact between the crystal's layers is O–H.", "The layer was relaxed with about 14 Å of vacuum between its images, keeping its symmetry, and wasn't tested for distortions or unstable vibrations. Its cell is converged to about 0.3% by its stress, with any steps made between relaxations in fixed cells.", "The space group and the ground state are the bulk crystal's, as are the sizes of the errors in the later notes, though their warnings about the method hold for the layer too.", "The remaining notes are on the crystal's structure and ground state.", "r²SCAN binds monovalent Cu in oxides too weakly against divalent Cu and the metal, by about 0.1 eV for each Cu atom in our test against measurement. So it makes Cu₂O unstable against CuO and Cu, though the real one is stable.", "Without a U, the gap in r²SCAN+rVV10 of a compound with moments on an open d shell can be several times too narrow.", "r²SCAN+rVV10 can choose the wrong magnetic order, or give one to a crystal that really has none."], "caution": "Some of these results are doubtful; see the notes after them.", "values": {"exfoliation_energy_meV_per_Å2": 14.2, "exfoliation_energy_meV_per_atom": 23, "exfoliation_energy_without_relaxing_the_layer_meV_per_Å2": 19.6, "layer_band_gap_eV": 1.79, "layer_gap_is_direct": false, "layer_least_direct_gap_within_one_spin_eV": 2.08, "layer_valence_top_at": "Γ", "layer_conduction_bottom_at": "k = (0.5, 0)", "layer_band_gap_hse06_eV": 3.96, "layer_ionisation_energy_eV": 4.86, "layer_electron_affinity_eV": 3.08, "layer_magnetic_order": "ferromagnetic", "layer_net_moment_μB_per_formula_unit": 2.0, "layer_thickness_between_outermost_nuclei_Å": 8.37, "layer_strain_when_freed_percent": {"least": -8.0, "greatest": 4.5}, "layer_spacing_in_the_crystal_Å": 6.16, "shortest_contact_between_layers_Å": 2.16}, "structure": {"free_layer": {"layer_group_in_its_standard_setting": "p-1", "cell": {"a": 10.931, "b": 10.897, "gamma": 115.26}, "columns": ["element", "x", "y", "height_Å", "moment_within_its_sphere_μB"], "atoms": [["Cu", 0.0, 0.0, 0.0, 0.65], ["Cu", 0.5, 0.5, 0.0, 0.66], ["C", 0.898, 0.8485, -3.154, 0.0], ["C", 0.2561, 0.4557, -2.869, 0.0], ["C", 0.0083, 0.3222, -2.294, 0.0], ["C", 0.7025, 0.6926, -1.806, 0.0], ["C", 0.8826, 0.6521, -1.708, 0.0], ["C", 0.1491, 0.2389, -1.628, 0.0], ["C", 0.9387, 0.2044, -1.609, 0.0], ["C", 0.7819, 0.5592, -0.947, 0.0], ["C", 0.2371, 0.9889, -0.68, 0.0], ["C", 0.3768, 0.0005, -0.395, 0.01], ["C", 0.487, 0.2573, -0.373, 0.0], ["C", 0.3899, 0.8795, -0.271, 0.0], ["C", 0.4894, 0.1229, -0.132, 0.0], ["C", 0.5106, 0.8771, 0.132, 0.0], ["C", 0.6101, 0.1205, 0.271, 0.0], ["C", 0.513, 0.7427, 0.373, 0.0], ["C", 0.6232, 0.9995, 0.395, 0.01], ["C", 0.7629, 0.0111, 0.68, 0.0], ["C", 0.2181, 0.4408, 0.947, 0.0], ["C", 0.0613, 0.7956, 1.609, 0.0], ["C", 0.8509, 0.7611, 1.628, 0.0], ["C", 0.1174, 0.3479, 1.708, 0.0], ["C", 0.2975, 0.3074, 1.806, 0.0], ["C", 0.9917, 0.6778, 2.294, 0.0], ["C", 0.7439, 0.5443, 2.869, 0.0], ["C", 0.102, 0.1515, 3.154, 0.0], ["O", 0.1663, 0.9094, -1.544, 0.0], ["O", 0.4333, 0.2758, -1.397, 0.0], ["O", 0.4546, 0.651, -0.517, 0.07], ["O", 0.8032, 0.9429, -0.117, 0.07], ["O", 0.1968, 0.0571, 0.117, 0.07], ["O", 0.5454, 0.349, 0.517, 0.07], ["O", 0.5667, 0.7241, 1.397, 0.0], ["O", 0.8337, 0.0906, 1.544, 0.0], ["N", 0.1413, 0.3419, -2.299, 0.0], ["N", 0.8301, 0.7355, -2.247, 0.0], ["N", 0.0279, 0.1534, -1.192, 0.04], ["N", 0.6699, 0.5861, -1.01, 0.05], ["N", 0.3301, 0.4139, 1.01, 0.05], ["N", 0.9721, 0.8466, 1.192, 0.04], ["N", 0.1699, 0.2645, 2.247, 0.0], ["N", 0.8587, 0.6581, 2.299, 0.0], ["H", 0.888, 0.8123, -4.183, 0.0], ["H", 0.2379, 0.4663, -3.925, 0.0], ["H", 0.852, 0.919, -3.052, 0.0], ["H", 0.0043, 0.899, -2.875, 0.0], ["H", 0.9756, 0.3915, -2.774, 0.0], ["H", 0.3449, 0.4355, -2.76, 0.0], ["H", 0.2741, 0.5491, -2.337, 0.0], ["H", 0.6381, 0.7414, -2.048, 0.0], ["H", 0.9867, 0.6716, -1.869, 0.0], ["H", 0.2433, 0.2311, -1.471, 0.0], ["H", 0.832, 0.1533, -1.408, 0.0], ["H", 0.3027, 0.7848, -0.474, 0.0], ["H", 0.7819, 0.4769, -0.35, 0.0], ["H", 0.2181, 0.5231, 0.35, 0.0], ["H", 0.6973, 0.2152, 0.474, 0.0], ["H", 0.168, 0.8467, 1.408, 0.0], ["H", 0.7567, 0.7689, 1.471, 0.0], ["H", 0.0133, 0.3284, 1.869, 0.0], ["H", 0.3619, 0.2586, 2.048, 0.0], ["H", 0.7259, 0.4509, 2.337, 0.0], ["H", 0.6551, 0.5645, 2.76, 0.0], ["H", 0.0244, 0.6085, 2.774, 0.0], ["H", 0.9957, 0.101, 2.875, 0.0], ["H", 0.148, 0.081, 3.052, 0.0], ["H", 0.7621, 0.5337, 3.925, 0.0], ["H", 0.112, 0.1878, 4.183, 0.0]], "relaxed_in": "r²SCAN+rVV10"}, "bulk_crystal": {"cell": {"a": 8.608, "b": 8.541, "c": 10.17, "alpha": 70.05, "beta": 84.61, "gamma": 79.06}, "sites": [["Cu", "1a", 0, 0, 0], ["Cu", "1f", 0.5, 0, 0.5], ["C", "2i", 0.0123, 0.2557, 0.2209], ["C", "2i", 0.0316, 0.3836, 0.6345], ["C", "2i", 0.0513, 0.2603, 0.7808], ["C", "2i", 0.1003, 0.4891, 0.3883], ["C", "2i", 0.1332, 0.3728, 0.521], ["C", "2i", 0.2009, 0.878, 0.6218], ["C", "2i", 0.2677, 0.6101, 0.745], ["C", "2i", 0.2785, 0.2407, 0.5412], ["C", "2i", 0.301, 0.8364, 0.1541], ["C", "2i", 0.3309, 0.8887, 0.9297], ["C", "2i", 0.3843, 0.2339, 0.0893], ["C", "2i", 0.3974, 0.6693, 0.6709], ["C", "2i", 0.4558, 0.7787, 0.1281], ["O", "2i", 0.0414, 0.1073, 0.7962], ["O", "2i", 0.0621, 0.3129, 0.8787], ["O", "2i", 0.3172, 0.1817, 0.4397], ["O", "2i", 0.3524, 0.1928, 0.6505], ["N", "2i", 0.145, 0.7439, 0.7127], ["N", "2i", 0.2241, 0.905, 0.0292], ["N", "2i", 0.3547, 0.8378, 0.5945], ["N", "2i", 0.4722, 0.8121, 0.9859], ["H", "2i", 0.0275, 0.3866, 0.1696], ["H", "2i", 0.0217, 0.1937, 0.1423], ["H", "2i", 0.1019, 0.1916, 0.2992], ["H", "2i", 0.1292, 1.0008, 0.5826], ["H", "2i", 0.1806, 0.4812, 0.3012], ["H", "2i", 0.2411, 0.8364, 0.2519], ["H", "2i", 0.247, 0.4876, 0.8133], ["H", "2i", 0.2827, 0.2208, 0.04], ["H", "2i", 0.3116, 0.9366, 0.8189], ["H", "2i", 0.3736, 0.3646, 0.0866], ["H", "2i", 0.3893, 0.1509, 0.1977], ["H", "2i", 0.4454, 0.2721, 0.8035], ["H", "2i", 0.5164, 0.6035, 0.667]], "relaxed_in": "r²SCAN+rVV10", "starting_structure": "a measured one from the Crystallography Open Database"}}, "ground_state": {"method": "r²SCAN+rVV10", "program": "dft", "energy_above_hull_meV_per_atom": 218, "magnetic_order": "ferromagnetic", "kind_of_order_is_decided_in_this_method": false}, "notes_on_the_results": {"notes": ["The layer changes its shape when it's freed, with atoms moving by up to 2.0 Å.", "The edges of the layer's gap belong to opposite spins.", "Where the edges lie is less sure than the gap, since other valleys may come close.", "In HSE06, by the DFT code, at the same positions and without spin–orbit coupling, the layer's gap is 3.96 eV. The crystal's gap in HSE06 is 3.91 eV.", "The remaining notes are on the crystal's structure and ground state.", "The magnetic order is undecided, since the lowest states are too close to rank with confidence.", "The gap depends on the order: in r²SCAN+rVV10 and on the same k-points, another state, with opposed spins and no net moment, has a gap that is 0.06 eV wider."]}, "run_times": {"this_property": ["r²SCAN+rVV10 single point, 9 runs (70 atoms, spin-polarised): from 29 s to 50 s (both of those: 45 k-points) on 16 vCPUs (AMD EPYC), summing to 5.9 min.", "r²SCAN+rVV10 relaxation in a fixed cell, 11 runs (70 atoms, spin-polarised): from 90 s (9 k-points, cell with vacuum, 10 steps) to 4.8 min (9 k-points, cell with vacuum, 31 steps) on 16 vCPUs (AMD EPYC), summing to 32 min.", "r²SCAN+rVV10 single point with band energies, 2 runs (70 atoms, 9 k-points, spin-polarised, cell with vacuum): 1.9 min (bands at 29 k-points) and 2.5 min (bands at 44 k-points) on 16 vCPUs (AMD EPYC).", "HSE06 single point with band energies, 2 runs (70 atoms, spin-polarised): 67 s (12 k-points, bands at 4 k-points) and 1.9 min (4 k-points, bands at 2 k-points, cell with vacuum) on 32 vCPUs (AMD EPYC).", "Together these used 13 vCPU-hours."]}}